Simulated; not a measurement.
{"formula": "BeI2", "space_group": "Ibam", "property": "point defect", "of": {"defect": "I vacancy"}, "method": {"name": "r²SCAN+rVV10 supercell at one k-point, searched from several starting structures in PBEsol, corrected for its size, and set against HSE06's band edges", "program": "VASP 6.6.1, with our DFT code for the band edges and the permittivity, and pydefect 0.10.1 for the correction", "known_error": "Seven anion vacancies' levels were 0.6 eV from measured ones on average; formation energies were 0.5 eV off for Schottky and Frenkel pairs, nearly all in halides, and a like calculation of neutral oxygen vacancies was 0.8 eV off."}, "notes": ["Charges from +1 to −1 were calculated, in a supercell of 48 atoms whose images lie 12.0 Å apart. There, at one mean-value k-point, away from Γ, VASP relaxed seven defect structures with PBEsol, and then, with r²SCAN+rVV10, the best at each charge that the defect held. A relaxation stops, often at its first step in the second functional, once it is predicted to gain under 4 meV more in the first or 8 meV in the second, and that gain is counted. One that runs out of steps may have up to 50 meV left. The size correction (after Kumagai and Oba) uses a static permittivity of 4.0 to 6.1 by axis.", "The remaining notes are on the crystal's structure and ground state.", "A real form can lie above another if it is made at high pressure or temperature. DFT can also misrank two forms, as r²SCAN puts rutile above anatase, and hcp Co above bcc.", "The gap of a halide in r²SCAN+rVV10 is typically 25 to 35% too narrow, by our tests.", "With spin–orbit coupling a gap in r²SCAN+rVV10 is usually too narrow, so it needn't be nearer the real one than the gap without."], "caution": "Some of these results are doubtful; see the notes after them.", "values": {"host_band_gap_eV": 4.78, "stable_charges": [1, 0, -1], "transition_levels": [{"charges": "+1/0", "above_valence_band_eV": 2.41, "below_conduction_band_eV": 2.37}, {"charges": "0/-1", "above_valence_band_eV": 3.37, "below_conduction_band_eV": 1.41}], "formation_energy_with_fermi_level_at_valence_band_top_eV": {"+1": -0.39, "0": 2.02, "-1": 5.39}, "formation_energy_with_fermi_level_in_mid_gap_eV": 2.0, "growth_for_these_energies": {"chemical_potentials_from_elements_at_0_K_eV": {"I": -0.96}, "in_equilibrium_with": ["elemental Be"]}, "unpaired_electrons": {"+1": 0, "0": 1, "-1": 0}, "capture_of_a_carrier": {"charge_before": 0, "captures": "hole", "zero_phonon_line_eV": 2.41, "relaxation_energy_eV": 1.58, "mean_phonon_energy_meV": 40, "huang_rhys_factor": 39.8, "classical_barrier_to_nonradiative_capture_eV": 0.11, "emission_peak_if_radiative_eV": 0.84, "emission_width_at_300_K_eV": 0.73}}, "structure": {"cell": {"a": 5.985, "b": 11.329, "c": 6.01}, "sites": [["Be", "4a", 0, 0, 0.25], ["I", "8j", 0.224, 0.1186, 0]], "relaxed_in": "r²SCAN+rVV10", "starting_structure": "a measured one from the Crystallography Open Database"}, "ground_state": {"method": "r²SCAN+rVV10", "program": "our DFT code", "energy_above_hull_meV_per_atom": 13, "magnetic_order": "none"}, "notes_on_the_results": {"notes": ["Aligned by the mean electrostatic potential, HSE06's valence-band top lies 0.38 eV below r²SCAN+rVV10's, and its conduction-band bottom 0.19 eV above r²SCAN+rVV10's, whose gap is 4.21 eV with the supercell's settings. These values leave out spin–orbit coupling, which narrows the ground state's gap by 0.34 eV. Unless it is said below, a deep level stays put while those edges move, so its depth changes by that edge's shift.", "At a charge of +1, its 2 nearest Be (at first 2.42 Å away) move about 0.65 Å outwards. At a charge of 0, with one unpaired electron and 88% of the atoms' spin on two Be and one I, its 2 nearest Be (at first 2.42 Å away) move about 0.05 Å outwards. At a charge of −1, its 2 nearest Be (at first 2.42 Å away) move about 0.3 Å inwards.", "By these energies the crystal can't form from I₂ at 1000 K and 1 bar (−1.06 eV for I), so the growth that needs the least of that gas is taken, whether or not it is the best.", "At a charge of 0 the defect can capture a hole from the valence-band top, which frees 2.41 eV. The atoms then move, by 7.6 amu^½ Å in mass-weighted distance, and give 1.58 eV to phonons, so the emission peaks at 0.84 eV. Of that relaxation, 0.08 eV is the correction for the cell's size, mostly for the ions' polarisation beyond it. The motion and its forces are only those within the cell. By the forces that set off that motion, the phonons' mean energy is 40 meV, and so the Huang–Rhys factor is 40. That makes the band 0.59 eV wide at half its height in the cold, and 0.73 eV at 300 K. The two states' parabolas cross 0.11 eV up, which is the classical barrier to capture without light. Any error in HSE06's gap passes into these energies. Stiff modes rule the phonons' mean energy, so the Huang–Rhys factor is a lower bound. The hole is taken from its band's edge, though by this method it first traps itself in this crystal, by 0.20 eV, which would lower the zero-phonon line by as much. In our tests in GaN, this method's emission peaks were 0.15 to 0.9 eV too low.", "With the Fermi level less than 0.39 eV above the valence-band top its energy is below zero, so it would form until it had pushed the Fermi level back.", "HSE06 often makes so wide a gap too narrow, by a few tenths of an eV or, in the widest, by over 2 eV, so levels may lie further from one edge or both than is given, and one just inside the true gap may be missed. The edges' error also passes into the formation energies of charged states, and of those with a shallow or localised carrier.", "The remaining notes are on the crystal's structure and ground state.", "The crystal lies 13 meV per atom above another structure of this formula, a measured one (COD 1526855) in space group I4_1/acd."]}, "run_times": {"this_property": ["Our DFT code, r²SCAN single point, 2 runs (6 atoms): 6 s (48 k-points) and 10 s (200 k-points) on 4 vCPUs (AMD EPYC).", "Our DFT code, r²SCAN single point with band energies, 3 runs (6 atoms, 48 k-points): from 6 s (bands at 11 k-points) to 11 s (bands at 77 k-points) on 4 vCPUs (AMD EPYC), summing to 24 s.", "Our DFT code, HSE06 single point with band energies (6 atoms, 32 k-points, bands at 4 k-points): 47 s on 16 vCPUs (Intel Xeon).", "Our DFT code, r²SCAN single point with band energies (6 atoms, 5×5×5 k-mesh, bands at 4 k-points): 6 s on 4 vCPUs (Intel Xeon).", "Our DFT code, r²SCAN DFPT Γ-point phonons, permittivity and Born charges with their ground state (6 atoms, 48 k-points, further k-points of its own for the field's response): 17 s on 16 vCPUs (Intel Xeon).", "pydefect, finite-size charge corrections, 8 runs: 2 to 3 s each on 4 vCPUs, summing to 19 s.", "Its runs, timed or not, include those on the perfect crystal, and any on an element, but not those behind its hull of competing phases."]}}